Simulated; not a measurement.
{"step": "CH3C(CH)CH3* → CH3C(C)CH3* + H*", "face": "Al₃Ti(110)", "about": "Part of a network of reactions for the thermal atomic layer deposition of Al3Ti on itself. The slab was cut from the crystal at rev-vdW-DF2's lattice (a = 3.833, c = 8.610 Å), and is 8.1 Å thick, with its lowest 57% of atoms held and Al outermost. In rev-vdW-DF2 it had the lowest surface energy of 23 endings of 9 low-index faces that aren't polar, each in its smallest cell, at chemical potentials midway between those of the film's equilibria with its two neighbouring solids. In rev-vdW-DF2's tests of this slab with Cl, CO and an adatom, a finer k-mesh than the energies' moved an energy of adsorption by up to 0.03 eV (1.9%), a wider cell (where the site was the same) by 0.007 eV (0.5%), and more held layers by 0.07 eV (4.5%), where the percentages are of those energies' mean size.", "method": "Plane-wave PAW DFT in our DFT code. rev-vdW-DF2 made the structures and vibrations, from starts that learned potentials proposed, and r²SCAN+rVV10, optB88-vdW and RPBE are single points on those structures. optB88-vdW is close kin to rev-vdW-DF2, so their agreement shows little, and RPBE has no dispersion, so it binds large fragments too weakly. A star marks what is adsorbed. Each fragment is alone in its cell on a clean face, where a film that grows is crowded and rough. Energies are electronic, with no zero-point energy unless they say so. The slab is Al66Ti18, with its lowest 48 atoms held, in a cell of 1.40 nm² by 25 Å, with a dipole correction. Its k-mesh is 2×2 shifted for structures and 3×3 shifted for energies, which are extrapolated from a Gaussian smearing of 0.2 eV. Each energy had a search for lower electronic states. rev-vdW-DF2's also tested for a magnet, and the other methods have spin only where it found one. Wavenumbers are with the slab held still, so by the reduced mass the stretch of a bond to one of its atoms is too low, by up to about half where that atom is much the lighter. Reactants and products are each at their lowest found, and apart, from runs that aren't among those timed here. Atoms count as bonded within 1.22 times the sum of their covalent radii plus 0.1 Å, and hollows of different stacking aren't told apart.", "search": "The learned potential PET-MAD began 18 scans and 40 guesses with the bonds half made, and refined the lowest, which it also tried at 24 other places. Another learned potential climbed from 32 copies of the lowest tops. DFT tried 2 of the lowest paths, and a lower one may exist. Moves between sites and conformers are taken to be faster than the step. One calculator jumped between all these structures, which is the likely cause of any warning on its trajectory's energy.", "known_errors": ["Against 15 barriers of small molecules on Ru, Rh, Ir and NiAl, derived from measurements (three are those of functionals that match molecular beams, one of them RPBE), the mean absolute error was 0.41 eV (46% of the mean size) in rev-vdW-DF2, 0.50 (55%) in r²SCAN+rVV10, 0.35 (39%) in optB88-vdW and 0.16 (18%) in RPBE. On average rev-vdW-DF2 put the 7 from the gas 0.56 eV (77%) too low, the 5 splittings on the surface 0.29 eV (31%) too low and the 3 recombinations 0.28 eV (22%) too high. In rev-vdW-DF2, 29 differences between them of over 0.2 eV (0.87 on average) were 58% off, and 86% had the right sign. So rev-vdW-DF2 missed our pass mark (0.2 eV and 25%, with differences under 50% off and 85% right in sign). RPBE met it. Trends between faces are barely tested. No measured case had a halogen, a precursor or a large ligand, or was on Mo or a silicide.", "A random 162 steps were searched again on PET-MAD alone, about three times as hard and from another seed. In rev-vdW-DF2 its top was over 0.1 eV lower (about 14% of a typical barrier) in 24, and that much higher in 11. Only 10 of the lower ones were converged saddles that lead to the products, and those were at most 0.5 eV lower.", "As a test of the program alone, VASP made r²SCAN+rVV10 single points on the same structures for 1099 steps of smaller fragments without spin. Its barriers differed from our DFT code's by a mean 0.004 eV (0.6% of their mean size), and by at most 0.03."], "outcome": "The top is a saddle that was converged on DFT's forces, with a negative curvature along its mode. DFT relaxations from its two sides gave the structures before and after it. Those could stop at 0.05 eV/Å, so either may be a shelf and no true minimum.", "top_above_the_reactants_eV": {"rev-vdW-DF2": 0.48, "r²SCAN+rVV10": 0.56, "optB88-vdW": 0.5, "RPBE": 0.57, "range": "0.09 eV, 17% of their mean size (0.08 eV without RPBE)"}, "reaction_energy_eV": {"rev-vdW-DF2": 0.17, "r²SCAN+rVV10": 0.23, "optB88-vdW": 0.12, "RPBE": 0.36, "range": "0.24 eV, 109% of their mean size (0.11 eV without RPBE)", "signs": "agree"}, "rates": {"about": "By transition-state theory, at kT/h over the highest in free energy of the top and the two sides, with no tunnelling, diffusion or count of equivalent paths. Where two fragments meet, a constant is per site, and is to be multiplied by both coverages. The adsorbate's atoms vibrate harmonically on a rigid slab, with imaginary modes and those under 50 cm⁻¹ raised to that, which understates the entropy of what is loosely bound.", "°C": [200, 300, 400], "forward": {"rev-vdW-DF2_zero_point_change_to_the_top_eV": -0.16, "rev-vdW-DF2_prefactor_over_the_top_at_300_°C_per_s": "6.5e+12", "log10_rate_constant_per_s": {"rev-vdW-DF2": [9.3, 10.0, 10.5], "r²SCAN+rVV10": [8.5, 9.3, 9.9], "optB88-vdW": [9.1, 9.8, 10.3], "RPBE": [8.4, 9.2, 9.8], "range": [0.9, 0.8, 0.7], "range_without_RPBE": [0.8, 0.7, 0.6]}}, "backward": {"rev-vdW-DF2_zero_point_change_to_the_top_eV": -0.06, "rev-vdW-DF2_prefactor_over_the_top_at_300_°C_per_s": "1.6e+13", "log10_rate_constant_per_s": {"rev-vdW-DF2": [10.4, 10.9, 11.3], "r²SCAN+rVV10": [10.3, 10.9, 11.3], "optB88-vdW": [9.8, 10.4, 10.9], "RPBE": [11.5, 11.9, 12.1], "range": [1.7, 1.5, 1.2], "range_without_RPBE": [0.6, 0.5, 0.4]}}}, "in_rev-vdW-DF2": {"apart": {"CH3C(CH)CH3*": "C to 2 Al and 1 Ti; H to 1 Ti; C to 1 Al", "CH3C(C)CH3*": "C to 2 Al and 1 Ti", "H*": "H to 2 Al and 1 Ti"}, "along_the_path": {"before": {"eV_against_the_top_on_the_structures_mesh": -0.48, "parting_C1–H2_Å": 1.14, "bonded": "C to 2 Al and 1 Ti; H to 1 Ti; C to 1 Al"}, "top": {"eV_against_the_top_on_the_structures_mesh": 0.0, "parting_C1–H2_Å": 1.66, "bonded": "C to 2 Al and 1 Ti; H to 1 Al and 1 Ti; C to 1 Al"}, "after": {"eV_against_the_top_on_the_structures_mesh": -0.2, "parting_C1–H2_Å": 2.38, "bonded": "C to 2 Al and 1 Ti; H to 2 Al and 1 Ti; C to 1 Al"}}, "at_the_top": {"bonds_to_the_slab_Å": {"C1–Al(s)": [2.01, 2.05], "C1–Ti(s)": [2.15], "H2–Ti(s)": [1.84], "H2–Al(s)": [1.95], "C3–Al(s)": [2.33]}, "own_bonds_Å": {"C1–C3": 1.41, "C3–C4": 1.51, "C3–C8": 1.51}, "bader_charge_e": -2.0, "bader_charges_e": {"C1": -1.39, "C3": -0.18, "C4": 0.02, "C8": 0.01}, "work_function_eV": {"clean": 4.3, "with_it": 3.96}, "d_band_centre_of_the_bonded_atoms_when_clean_eV": 1.23, "largest_move_of_a_slab_atom_Å": 0.21, "wavenumbers_cm-1": "724i 81 93 114 168 177 217 270 353 415 438 544 560 800 910 946 1020 1035 1161 1335 1340 1365 1374 1405 1415 1424 1446 2891 2900 2952 2956 2989 2994", "structure_Å": "C1 0.00 0.00 0.79; H2 0.52 1.57 0.60; C3 -0.61 -0.27 2.03; C4 -0.09 -1.33 2.98; H5 0.56 -0.87 3.74; H6 0.50 -2.11 2.46; H7 -0.92 -1.83 3.51; C8 -1.54 0.72 2.67; H9 -2.27 0.23 3.34; H10 -0.96 1.43 3.29; H11 -2.09 1.32 1.93; Ti(s) -0.06 1.07 -1.08; Al(s) -1.55 -1.13 0.07; Al(s) 1.44 -1.17 0.03; Al(s) 1.27 3.27 0.00"}}, "run_times": ["a search for a fragment's poses with the learned potential PET-MAD (95 atoms): 517 s on 16 vCPUs (Intel Xeon).", "a search for a step's saddles with the learned potential PET-MAD (95 atoms): 1,041 s on 16 vCPUs (Intel Xeon).", "rev-vdW-DF2 search for a saddle and its ends in our DFT code, with the learned potential PET-MAD choosing the steps (95 atoms): 480 s on 16 vCPUs (AMD EPYC).", "rev-vdW-DF2 relaxation of a slab in our DFT code (84 atoms): 22 s on 16 vCPUs (AMD EPYC).", "rev-vdW-DF2 single point on a slab in our DFT code, with a search for lower electronic states, 3 runs (84 to 95 atoms): 16 to 228 s each on 16 vCPUs (AMD EPYC).", "r²SCAN+rVV10 single point on a slab in our DFT code, with a search for lower electronic states, 2 runs (84 to 95 atoms): 87 to 612 s each on 16 vCPUs (AMD EPYC, Intel Xeon).", "optB88-vdW single point on a slab in our DFT code, with a search for lower electronic states, 2 runs (84 to 95 atoms): 23 to 47 s each on 16 vCPUs (AMD EPYC).", "RPBE single point on a slab in our DFT code, with a search for lower electronic states, 2 runs (84 to 95 atoms): 21 to 49 s each on 16 vCPUs (AMD EPYC, Intel Xeon).", "searches for saddles and their ends with a learned potential, and not DFT (95 atoms): 8 s on one shared H100.", "rev-vdW-DF2 force constants of an adsorbate by finite differences in our DFT code, 2 runs (95 atoms): 589 to 650 s each on 16 vCPUs (Intel Xeon)."]}